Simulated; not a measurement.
{"formula": "HfRh", "space_group": "Pm-3m", "property": "sound speeds, the Debye temperature, and rough estimates of the thermal conductivity", "method": {"name": "Christoffel's equation for sound, starting from the crystal as relaxed in revPBE+D3", "program": "dft", "run_in": "revPBE+D3", "by_quantity": ["Debye temperature, longitudinal speed of sound, transverse speed of sound: revPBE+D3, from the elastic constants"], "in_general": "The elastic constants, from strained cells in the ground state's own method, give the speeds and the Debye temperature. Cahill's model gives the conductivity of a glass, and Slack's formula a rough one for the crystal, with no scattering calculated and the anharmonicity guessed from Poisson's ratio. In our test on 51 measured crystals, with r²SCAN's elastic constants, Slack's was typically off by a factor of 2.6, either way. The ground state's own program gives the stresses. Our own scripts fit the elastic constants to them, and apply the published formulas."}, "structure": {"cell": {"a": 3.231}, "sites": [["Hf", "1a", 0, 0, 0], ["Rh", "1b", 0.5, 0.5, 0.5]], "relaxed_in": "revPBE+D3", "starting_structure": "a measured one from the Crystallography Open Database"}, "values": {"longitudinal_sound_speed_of_a_polycrystal_in_km/s": 4.04, "shear_sound_speed_of_a_polycrystal_in_km/s": 1.35, "Debye_mean_of_the_sound_speeds_in_km/s": 1.37, "highest_sound_speed_in_any_direction_in_km/s": 4.5, "lowest_sound_speed_in_any_direction_in_km/s": 0.54, "acoustic_impedance_of_a_polycrystal_in_MRayl": 55.9, "Debye_temperature_from_the_elastic_constants_in_K": 159, "least_lattice_thermal_conductivity_at_300_K_by_Cahill's_model_in_W/(m_K)": 0.54, "lattice_thermal_conductivity_at_300_K_by_Slack's_formula_in_W/(m_K)": null}, "notes_on_the_results": {"notes": ["Sound, from the elastic constants by the DFT code's revPBE+D3: in a polycrystal 4.04 km/s lengthwise and 1.35 in shear, from a bulk modulus of 192 GPa, a shear modulus of 25.4 GPa and a density of 13.86 g/cm³. Its acoustic impedance is 55.9 MRayl.", "The three waves' speeds in km/s are 3.77, 2.19 and 2.19 along a. Over all directions they range from 0.54 to 4.50.", "Debye temperature: 159 K, from a mean speed of 1.37 km/s, which is over the single crystal's directions and weights the slowest waves most.", "Cahill's model gives 0.54 W/(m K) at 300 K for the conductivity that its lattice would have as a glass, which is roughly the least that it could have.", "In revPBE+D3 it is a metal, whose electrons carry and scatter heat, so Slack's estimate is left out."]}, "run_times": {"this_calculation": ["revPBE+D3 relaxation in a fixed cell for the elastic constants, 2 runs (2 atoms, 25×25×25 k-mesh, 1 step): 7 to 8 s each on 16 vCPUs (AMD EPYC)."]}}